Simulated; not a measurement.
{"formula": "Hg3AsSe4Br", "space_group": "P6_3mc", "property": "relaxed structure and formation energy", "method": {"name": "r²SCAN+rVV10", "program": "dft"}, "notes": ["A learned potential took the relaxation's first steps, and DFT finished it. No distortion of lower symmetry was looked for, except any that an order of spins or orbitals brings, so the crystal may be unstable against one.", "The values with spin–orbit coupling rest on a further run, with no atom moved. All the others leave it out.", "The hull is built from a list of measured and predicted phases of these elements, in the same method. Most of those were relaxed by a learned potential and then loosely by DFT, which in a few left the potential's cell as it was.", "A label such as Se1 counts that element's sites, in the structure's order.", "Our list of phases has no other structure of this formula, so none was compared.", "The relaxed crystal is itself among the listed phases, one from the Materials Project.", "The gap in r²SCAN+rVV10 is typically 20 to 30% too narrow, by our tests."], "structure": {"cell": {"a": 7.768, "c": 9.442}, "sites": [["Hg", "6c", 0.4971, 0.5029, 0], ["As", "2a", 0, 0, 0.02], ["Se", "2b", "1/3", "2/3", 0.1422], ["Se", "6c", 0.1496, 0.8504, 0.3779], ["Br", "2b", "1/3", "2/3", 0.7182]], "relaxed_in": "r²SCAN+rVV10", "before_relaxation": {"source": "a measured one from the Crystallography Open Database", "space_group": "P6_3mc", "cell": {"a": 7.707, "c": 9.468}, "sites": [["Hg", "6c", 0.4967, 0.5033, 0], ["As", "2a", 0, 0, 0.0215], ["Se", "2b", "1/3", "2/3", 0.1401], ["Se", "6c", 0.1498, 0.8502, 0.3806], ["Br", "2b", "1/3", "2/3", 0.7202]]}}, "values": {"formation_energy_eV_per_atom": -0.3, "energy_above_hull_meV_per_atom": 0, "cohesive_energy_eV_per_atom": 2.25, "band_gap_eV": 1.43, "gap_is_direct": false, "least_direct_gap_eV": 1.66, "density_g_per_cm3": 7.22, "volume_Å3_per_atom": 27.41, "magnetic_order": "none", "formation_energy_with_spin_orbit_eV_per_atom": -0.305, "band_gap_with_spin_orbit_eV": 1.4, "least_direct_gap_with_spin_orbit_eV": 1.56, "dimensions_of_bonding": 3, "is_polar": true, "nearest_neighbours_Å": {"As–Se": 2.42, "Hg–Se": 2.58, "Hg–Br": 3.07}, "neighbours": {"Hg": "3 Se (1 at 2.58 and 2 at 2.65 Å) and 2 Br at 3.07 and 3.45 Å", "As": "3 Se at 2.42 Å [AsSe₃ trigonal pyramid]", "Se1": "3 Hg at 2.58 Å", "Se2": "1 As at 2.42 Å and 2 Hg at 2.65 Å", "Br": "6 Hg (3 at 3.07 and 3 at 3.45 Å)"}, "shortest_distances_of_other_pairs_Å": {"Hg–Hg": 3.82}, "lowest_mixture_of_other_formulas": [{"formula": "Hg3Se2Br2", "space_group": "C2/m", "share_of_atoms": 0.389, "formation_energy_eV_per_atom": -0.441, "structure_is_from": "the Materials Project"}, {"formula": "HgSe", "space_group": "P3_221", "share_of_atoms": 0.333, "formation_energy_eV_per_atom": -0.254, "structure_is_from": "the Materials Project"}, {"formula": "As2Se3", "space_group": "P2_1/c", "share_of_atoms": 0.278, "formation_energy_eV_per_atom": -0.137, "structure_is_from": "the Materials Project"}], "energy_above_that_mixture_meV_per_atom": -6}, "measured": ["Measured at an unlisted temperature: a = 7.707 Å and c = 9.468 Å (Inorganic Chemistry, 2000; COD 4321635). The relaxed volume is 1.3% larger. In the measured cell, the relaxed fractional coordinates put every atom within 0.03 Å of its measured place.", "The measured optical gap is 2.1 eV, taken as an indirect gap, at an unstated temperature, from a Tauc plot of absorption, on a single crystal, taken here to be of the form with space group P6_3mc (Chen et al., Materials Horizons, 2023)."], "notes_on_the_results": {"notes": ["Through its 3 Se and 2 Br, Hg shares edges with 4 Hg, and corners with 6 Hg (Hg–Br–Hg 92 to 139°) and 2 As. Through its 3 Se, As shares corners with 6 Hg.", "The formation energy is relative to solid Hg, grey As, trigonal Se and solid Br₂.", "The HgSe in the mixture lies 24 meV per atom below its usual form, which is in space group F-43m (COD 9000047).", "No moments survive from a start with parallel spins.", "The band gap is indirect, from a point near k = (0.22, 0.22, 0) to a point near k = (0, 0, 0.33). The least direct gap lies at a point near k = (0, 0, 0.3). Here k is in the reciprocal axes of the conventional cell."], "on_the_method": {"known_error": "On compounds with a large volume per atom in our tests, it missed measured formation enthalpies by 0.06 eV per atom and volumes by 1.7% on average. Its competing phases and elements may have used any of our builds. Put on one zero, their energies agreed within 0.13 meV per atom in nine of ten, but about one magnetic run in fifty ended in another state."}}, "run_times": {"relaxation_and_ground_state": ["The learned potential PET-MAD, first guess at the structure, which DFT may not use (18 atoms): 10 s on 4 vCPUs (AMD EPYC).", "r²SCAN+rVV10 single point, 2 runs (18 atoms, 3×3×3 k-mesh): 19 s and 32 s (spin-polarised) on 4 vCPUs (AMD EPYC).", "r²SCAN+rVV10 relaxation, 2 runs (18 atoms): 18 s (100 k-points, 3 steps) and 20 s (3×3×3 k-mesh, 7 steps) on 16 vCPUs (AMD EPYC).", "r²SCAN+rVV10 single point with band energies, 2 runs (18 atoms, 3×3×3 k-mesh): 17 s (bands at 27 k-points) and 23 s (bands at 42 k-points) on 16 vCPUs (AMD EPYC).", "r²SCAN+rVV10+SOC single point with band energies (18 atoms, 3×3×3 k-mesh, bands at 11 k-points): 38 s on 16 vCPUs (AMD EPYC).", "Together these used 35 vCPU-minutes."]}}